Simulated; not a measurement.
{"material": "amorphous SiO₂/largely crystalline HfO₂ with an oxide layer of 50% Ta and 50% Y, at 3.6×10¹⁴ cations/cm²", "family": "thinner and thicker dipole layers between amorphous silica and largely crystalline hafnia", "design": {"dopant": "Y", "codopant": "Ta", "share": 50, "cations": 4}, "added_cations_1e14_per_cm2": {"Ta": 1.81, "Y": 1.81}, "method": "Learned potentials made this structure. NEP89 quenched the two films, and PET-MAD relaxed them, and then, with every mass set to 25 u, melted the middle of the stack at 5000 K, held it at 3200 K for 4.5 ps, cooled it to 1400 K in 9 ps and then to 100 K, and relaxed it. r²SCAN at 500 eV (PAW, Γ point, dipole correction) then relaxed it for up to 12 steps, towards 0.12 eV/Å. Atoms tagged 0 stayed where the potentials put them, and those tagged 2 moved as one body. The undoped stacks' and crystalline oxides' values were calculated beforehand in the DFT code, with the same PAW files. A threshold shift is the vacuum step of a blank, which is the same stack with a layer of HfO₂, less this stack's. The blank's layer has as many cations as this one. What HSE06 adds to the blank is taken from a blank with eight. No cell was tested for whether bonds still join the silica to the hafnia.", "check_against_measurements": "At this dose the method failed its check. With La, Al and Y, mean shifts from the blank were 0.165 V off, where predicting no shift gives 0.166, though the three came out in the measured order. From the stack with no layer, which wasn't the check's zero, they were 0.05 V off. The measured values were interpolated or scaled from other doses, and the other elements and quantities are unchecked at this one. Measured with Ta alone, in other stacks: about +0.1 V from a cap of unknown dose (Sato et al., VLSI Symposium 2008). Measured with Y alone, in other stacks: −0.14 V for 0.1 nm of its oxide, and −0.22 V for 0.7 nm (Zheng et al., IEEE Transactions on Electron Devices, 2022).", "limits": "There is no silicon channel, gate metal or fixed charge, and the layer was put at the interface by hand. The potentials have no explicit long-range electrostatics. PET-MAD's energies favour large dipoles more than r²SCAN's do, so it probably exaggerates differences between layers. The slab's free faces can set its gap. The melt's height is fixed by an assumed volume for each oxide, which the added thickness mostly repeats.", "note": "This is one small glass. Its step scatters from glass to glass by 0.6 to 1.2 V, depending on the layer, so only the mean of many is a prediction. A state's shares are as the DFT code divides it among the atoms, and another division would give other shares.", "zero_of_the_shifts": "The blank only adds HfO₂ to HfO₂, which should shift nothing, yet its vacuum step lies 0.21 ± 0.05 V from that of the stack with no layer, for an unknown cause. So the zero of these shifts is unsure by about that much, and those from the blank were mostly more negative than the measured ones. This layer's mean shift is negative from the blank and positive from the stack with no layer, so the calculation doesn't show which way it moves a threshold.", "threshold_shift_of_all_cells_V": {"mean": -0.13, "standard_error": 0.082, "cells": 127, "mean_from_the_stack_with_no_layer": 0.084}, "r2SCAN": {"vacuum_step_hafnia_less_silica_eV": -1.344, "slab_gap_eV": 4.248, "highest_filled_state_shares": {"O": 0.95, "Si": 0.02, "Hf": 0.0, "Y": 0.02, "Ta": 0.0}, "lowest_empty_state_shares": {"O": 0.39, "Si": 0.02, "Hf": 0.1, "Y": 0.01, "Ta": 0.49}, "threshold_shift_V": 1.019, "largest_force_left_eV_per_angstrom": 0.087, "dopants": {"Ta": {"effective_coordination_number": 5.51, "oxygen_bond_angstrom": 1.969, "share_of_its_oxygens_on_Si": 0.5, "share_of_its_oxygens_on_Hf": 0.4}, "Y": {"effective_coordination_number": 6.26, "oxygen_bond_angstrom": 2.267, "share_of_its_oxygens_on_Si": 0.25, "share_of_its_oxygens_on_Hf": 0.75}}, "Si_O_Si_bridges": 42, "oxygens_on_one_Si": 12, "O_O_bonds": 0}, "structure_from_the_learned_potentials": {"cell_angstrom": [10.5, 10.5, 28.0], "elements": "O Si O O O O Si O O O Si O O O Si O O Si O Si O Si O O O Si O Si Si O Si Si O O O O Si O O O O O Si O O O O O Si Si Si Si O O O O O O O O Si O O Si Si Si O O Si O Si O Hf O O O Hf Hf Hf O O O Hf Hf O O O Hf Hf O O Hf O O O O Hf O O Hf Hf Hf O O O O O O Hf O Hf O O O O O Hf O Hf Hf O Hf O Hf O O O O O O Hf O Hf O O O O O Hf Hf O O O O O O Y Y O O Ta Ta O O O O", "tags": "101011110110010110111010100010111101110000100001001010100100000101101100222222211122122112121111122112221122211121212121212121212211221212111211111111111111", "positions_angstrom": [[8.186, 0.425, 13.585], [9.276, 6.598, 8.751], [1.561, 9.376, 10.488], [2.996, 5.014, 5.034], [7.96, 1.348, 11.169], [8.383, 6.835, 12.969], [1.115, 4.352, 12.035], [9.45, 9.739, 11.316], [1.563, 6.036, 6.765], [8.787, 6.356, 10.272], [0.448, 10.378, 11.093], [9.256, 2.443, 7.319], [2.486, 1.594, 8.759], [3.536, 7.561, 10.657], [8.118, 1.306, 7.208], [0.916, 9.207, 15.166], [6.846, 9.476, 11.945], [5.619, 5.34, 8.305], [3.931, 9.814, 11.628], [3.167, 9.118, 10.339], [9.654, 7.85, 17.294], [3.418, 9.474, 7.288], [4.193, 4.399, 17.082], [8.483, 7.932, 8.233], [5.567, 0.743, 13.215], [4.455, 5.193, 5.737], [5.246, 6.572, 5.375], [1.819, 4.564, 6.102], [6.732, 0.548, 14.374], [4.248, 5.209, 7.395], [5.415, 10.38, 11.837], [1.294, 2.415, 9.58], [2.014, 5.703, 11.822], [1.114, 2.203, 15.682], [0.328, 7.123, 8.698], [5.324, 7.383, 12.862], [1.613, 9.852, 13.786], [1.637, 3.306, 10.876], [0.644, 3.569, 8.606], [4.739, 2.2, 7.451], [10.146, 8.079, 6.324], [4.772, 8.794, 6.713], [8.71, 5.746, 11.786], [6.522, 4.073, 7.786], [7.016, 1.912, 6.174], [3.622, 9.763, 8.891], [6.17, 6.789, 7.833], [5.588, 0.639, 10.43], [5.922, 2.996, 6.695], [5.887, 7.631, 6.46], [6.789, 1.642, 10.089], [8.675, 8.676, 6.807], [0.832, 0.164, 12.648], [8.685, 10.321, 6.856], [0.345, 1.195, 10.147], [0.257, 4.085, 5.999], [2.465, 3.141, 6.623], [10.033, 4.821, 11.955], [2.119, 8.528, 7.142], [7.323, 1.287, 8.622], [10.026, 3.853, 7.452], [3.101, 0.407, 6.555], [5.366, 3.873, 5.435], [5.972, 4.504, 11.101], [0.922, 7.451, 7.204], [8.188, 10.478, 12.005], [6.13, 3.071, 10.402], [9.201, 5.213, 7.852], [2.45, 1.278, 15.687], [5.578, 5.484, 9.878], [3.167, 1.871, 7.303], [7.318, 8.254, 5.97], [9.787, 2.395, 21.436], [8.432, 9.399, 22.896], [3.181, 5.895, 22.906], [8.431, 5.895, 22.898], [9.8, 5.894, 21.429], [7.13, 4.143, 22.535], [9.799, 9.396, 21.428], [1.607, 4.14, 17.288], [4.77, 0.45, 17.406], [7.112, 6.095, 18.696], [1.885, 7.645, 22.536], [7.136, 7.646, 22.528], [1.907, 5.988, 19.045], [8.373, 0.659, 20.946], [5.982, 2.397, 22.964], [6.831, 7.62, 13.989], [8.129, 4.094, 18.722], [3.123, 4.138, 20.955], [3.696, 2.292, 15.851], [1.877, 0.647, 22.543], [7.028, 2.055, 18.501], [1.749, 9.442, 19.035], [9.493, 5.905, 19.3], [4.689, 7.633, 17.694], [5.474, 9.215, 16.784], [0.729, 2.395, 22.966], [5.652, 4.143, 21.151], [5.442, 2.458, 17.128], [2.97, 4.195, 18.82], [4.547, 5.896, 21.434], [0.404, 4.143, 21.153], [5.992, 5.9, 22.956], [2.137, 0.34, 17.007], [9.466, 2.393, 19.293], [3.136, 7.648, 20.952], [5.651, 0.649, 21.152], [4.535, 2.397, 21.443], [1.795, 2.268, 18.941], [3.171, 0.596, 18.837], [4.404, 5.753, 19.297], [5.993, 9.394, 22.958], [6.537, 1.554, 15.59], [5.662, 7.647, 21.14], [9.804, 0.637, 17.368], [7.13, 0.648, 22.535], [7.189, 9.345, 18.104], [4.547, 9.397, 21.436], [0.501, 9.421, 17.462], [3.173, 2.398, 22.924], [3.045, 7.701, 18.902], [8.374, 4.136, 20.947], [0.333, 2.508, 17.577], [0.74, 5.899, 22.96], [3.927, 8.616, 15.547], [3.181, 9.398, 22.908], [4.255, 9.425, 19.404], [0.403, 0.65, 21.152], [3.122, 0.659, 20.957], [5.606, 5.828, 17.417], [6.586, 9.484, 14.976], [1.878, 4.142, 22.542], [8.424, 2.397, 22.915], [1.206, 6.105, 15.421], [0.414, 7.646, 21.143], [9.515, 4.058, 17.324], [8.387, 7.648, 20.942], [8.328, 0.596, 18.803], [8.367, 7.701, 18.83], [9.555, 9.403, 19.33], [0.739, 9.393, 22.959], [4.336, 2.461, 19.079], [6.712, 4.101, 17.21], [7.36, 4.816, 11.837], [2.239, 8.401, 13.308], [2.43, 4.223, 15.195], [0.37, 5.954, 17.48], [6.377, 6.852, 15.752], [3.386, 6.194, 14.196], [2.363, 7.628, 15.147], [3.696, 6.452, 12.26], [1.478, 3.712, 13.427], [1.904, 7.826, 17.125], [2.686, 0.421, 14.35], [4.688, 4.82, 12.062]]}, "structure_after_r2SCAN": {"cell_angstrom": [10.5, 10.5, 28.0], "elements": "O Si O O O O Si O O O Si O O O Si O O Si O Si O Si O O O Si O Si Si O Si Si O O O O Si O O O O O Si O O O O O Si Si Si Si O O O O O O O O Si O O Si Si Si O O Si O Si O Hf O O O Hf Hf Hf O O O Hf Hf O O O Hf Hf O O Hf O O O O Hf O O Hf Hf Hf O O O O O O Hf O Hf O O O O O Hf O Hf Hf O Hf O Hf O O O O O O Hf O Hf O O O O O Hf Hf O O O O O O Y Y O O Ta Ta O O O O", "tags": "101011110110010110111010100010111101110000100001001010100100000101101100222222211122122112121111122112221122211121212121212121212211221212111211111111111111", "positions_angstrom": [[8.315, 0.129, 13.446], [9.276, 6.598, 8.751], [1.602, 9.259, 10.393], [2.996, 5.014, 5.034], [8.006, 1.256, 11.133], [8.564, 6.828, 12.941], [1.16, 4.294, 12.026], [9.512, 9.631, 11.134], [1.563, 6.036, 6.765], [8.803, 6.329, 10.262], [0.517, 10.258, 11.033], [9.256, 2.443, 7.319], [2.486, 1.594, 8.759], [3.59, 7.469, 10.552], [8.118, 1.306, 7.208], [1.169, 8.877, 15.032], [6.881, 9.368, 11.706], [5.619, 5.34, 8.305], [3.979, 9.71, 11.573], [3.209, 9.026, 10.288], [9.959, 7.51, 17.135], [3.418, 9.474, 7.288], [4.521, 4.052, 16.912], [8.483, 7.932, 8.233], [5.684, 0.524, 13.2], [4.455, 5.193, 5.737], [5.246, 6.572, 5.375], [1.819, 4.564, 6.102], [6.906, 0.314, 14.285], [4.248, 5.209, 7.395], [5.466, 10.28, 11.764], [1.308, 2.404, 9.58], [2.067, 5.644, 11.861], [1.416, 1.859, 15.5], [0.328, 7.123, 8.698], [5.452, 7.267, 12.752], [1.828, 9.529, 13.65], [1.707, 3.307, 10.837], [0.644, 3.569, 8.606], [4.739, 2.2, 7.451], [10.146, 8.079, 6.324], [4.772, 8.794, 6.713], [8.786, 5.712, 11.768], [6.522, 4.073, 7.786], [7.016, 1.912, 6.174], [3.622, 9.763, 8.891], [6.17, 6.789, 7.833], [5.558, 0.701, 10.449], [5.922, 2.996, 6.695], [5.887, 7.631, 6.46], [6.819, 1.626, 10.097], [8.675, 8.676, 6.807], [0.924, -0.16, 12.61], [8.685, 10.321, 6.856], [0.424, 1.158, 10.207], [0.257, 4.085, 5.999], [2.465, 3.141, 6.623], [10.081, 4.751, 11.906], [2.119, 8.528, 7.142], [7.323, 1.287, 8.622], [10.026, 3.853, 7.452], [3.101, 0.407, 6.555], [5.366, 3.873, 5.435], [6.033, 4.499, 11.101], [0.922, 7.451, 7.204], [8.24, 10.318, 11.843], [6.277, 3.093, 10.39], [9.201, 5.213, 7.852], [2.752, 0.938, 15.513], [5.639, 5.485, 9.879], [3.167, 1.871, 7.303], [7.318, 8.254, 5.97], [10.16, 2.046, 21.261], [8.805, 9.049, 22.722], [3.555, 5.545, 22.732], [8.805, 5.545, 22.723], [10.173, 5.544, 21.254], [7.504, 3.793, 22.361], [10.173, 9.046, 21.253], [1.935, 3.795, 17.118], [5.091, 0.168, 17.238], [7.444, 5.785, 18.538], [2.258, 7.295, 22.362], [7.51, 7.296, 22.353], [2.245, 5.632, 18.888], [8.747, 0.309, 20.771], [6.355, 2.047, 22.79], [6.945, 7.465, 13.923], [8.473, 3.761, 18.562], [3.497, 3.788, 20.78], [3.991, 1.957, 15.667], [2.25, 0.297, 22.369], [7.364, 1.723, 18.339], [2.086, 9.131, 18.905], [9.827, 5.55, 19.134], [4.876, 7.222, 17.532], [5.729, 8.865, 16.797], [1.103, 2.046, 22.791], [6.026, 3.793, 20.977], [5.752, 2.168, 16.966], [3.307, 3.848, 18.654], [4.921, 5.546, 21.259], [0.777, 3.793, 20.978], [6.365, 5.551, 22.781], [2.444, 0.003, 16.841], [9.816, 2.048, 19.123], [3.509, 7.298, 20.777], [6.025, 0.3, 20.977], [4.908, 2.047, 21.268], [2.127, 1.919, 18.761], [3.5, 0.277, 18.663], [4.776, 5.346, 19.144], [6.366, 9.044, 22.783], [6.858, 1.402, 15.432], [6.036, 7.297, 20.965], [10.107, 0.307, 17.194], [7.504, 0.298, 22.36], [7.504, 9.0, 17.99], [4.92, 9.047, 21.261], [0.78, 9.099, 17.342], [3.546, 2.048, 22.75], [3.295, 7.381, 18.757], [8.748, 3.786, 20.772], [0.66, 2.17, 17.392], [1.114, 5.549, 22.785], [4.171, 8.355, 15.478], [3.554, 9.048, 22.733], [4.642, 9.079, 19.166], [0.777, 0.3, 20.978], [3.496, 0.309, 20.782], [5.914, 5.49, 17.295], [6.746, 9.285, 14.946], [2.252, 3.793, 22.368], [8.797, 2.047, 22.74], [1.5, 5.794, 15.303], [0.787, 7.296, 20.968], [9.835, 3.708, 17.152], [8.76, 7.298, 20.768], [8.654, 0.276, 18.646], [8.694, 7.363, 18.67], [9.912, 9.07, 19.148], [1.113, 9.043, 22.784], [4.67, 2.125, 18.937], [7.04, 3.789, 17.087], [7.388, 4.858, 11.887], [2.507, 8.087, 13.171], [2.722, 3.922, 15.013], [0.674, 5.6, 17.318], [6.628, 6.639, 15.675], [3.665, 5.955, 14.136], [2.632, 7.346, 15.071], [3.769, 6.4, 12.192], [1.492, 3.571, 13.384], [2.144, 7.503, 17.015], [2.931, 0.087, 14.162], [4.709, 4.712, 12.012]]}, "run_times": ["melt and quench of 2 cells with the learned potential PET-MAD, 64 runs (156 atoms): 2,221 to 5,518 s each on 4 vCPUs (AMD EPYC, Intel Xeon).", "r²SCAN relaxation, 127 runs (156 atoms): 96 to 543 s each on 16 vCPUs (AMD EPYC, Intel Xeon).", "HSE06 single point, 4 runs (156 atoms): 345 to 803 s each on 16 vCPUs (AMD EPYC, Intel Xeon)."]}